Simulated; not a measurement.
{"formula": "AuSb3", "space_group": "Cmmm", "property": "orbital make-up of the electronic states", "method": {"name": "r²SCAN+rVV10, with Löwdin's projections of the states", "program": "our DFT code", "known_error": "In our tests on 61 crystals, our DFT code and VASP agreed within 0.05 eV on a centre and 1 point on a share nine times in ten, but another choice of orbitals often changes a share by 10 to 60% of itself, and typically moves a centre by 0.1 eV, or by 0.3 for an early metal's d and 0.7 for a metal's p."}, "notes": ["Our DFT code projects the states on free atoms' orbitals, made orthogonal by Löwdin's method, and our own script averages over energy, so counts and shares are approximate.", "A shell's centre is the mean energy of the middle 80% of its filled states, over all its element's atoms, and its marks are the means around their 10% and 90% points. Its count includes its share of the bonds, so a formally empty shell has one too.", "Energies are from the Fermi level, and states are counted down to −12 eV, or −17 for Sb 5s and Sb 5p. A shell may have gaps between its marks, so its centre is a mean and needn't be a level. Weight in a distant band can pull a mark far out, and the centre too.", "Densities of states are of both spins, and are converged to about 5%, except beside narrow peaks and in dips. Those at the Fermi level are averaged over about 0.1 eV, so beside a steep edge they take in its tail.", "The rest of the states lies in shells that aren't named, such as most elements' outer s, or in no orbital, as between the atoms. Most metals' empty p shells aren't projected on, so their neighbours' counts and shares take in part of that weight.", "These states are calculated without spin–orbit coupling, which would split Au 5d and Sb 5p."], "caution": "The crystal's structure or ground state is in some doubt; see the notes after the results.", "structure": {"cell": {"a": 5.881, "b": 8.298, "c": 4.166}, "sites": [["Au", "2a", 0, 0, 0], ["Sb", "2b", 0.5, 0, 0], ["Sb", "4j", 0, 0.2274, 0.5]], "relaxed_in": "r²SCAN+rVV10", "starting_structure": "a calculated one from the Alexandria database"}, "values": {"filled_shells": {"Au 5d": {"electrons_per_atom": 9.6, "centre_eV": -4.96, "lower_mark_eV": -5.9, "upper_mark_eV": -3.6}, "Sb 5s": {"electrons_per_atom": 1.8, "centre_eV": -9.27, "lower_mark_eV": -11.9, "upper_mark_eV": -3.4}, "Sb 5p": {"electrons_per_atom": 3.3, "centre_eV": -3.35, "lower_mark_eV": -7.8, "upper_mark_eV": -0.7}}, "states_at_the_fermi_level_per_eV_per_atom": 0.46, "mean_states_per_eV_per_atom_in_ranges_from_the_fermi_level": {"−1.5 to 0 eV": 0.49, "−0.3 to 0 eV": 0.5, "0 to 0.3 eV": 0.46, "0 to 1.5 eV": 0.44}, "shares_at_the_fermi_level_percent": {"Sb 5p": 77, "Sb 5s": 8, "Au 5d": 6, "the rest": 8}, "states_at_the_fermi_level_per_eV_per_atom_of_its_element": {"Au 5d": 0.11, "Sb 5s": 0.051, "Sb 5p": 0.47}}, "ground_state": {"method": "r²SCAN+rVV10", "program": "our DFT code", "energy_above_hull_meV_per_atom": 51, "magnetic_order": "none"}, "notes_on_the_results": {"notes": ["Within 1.5 eV of the Fermi level the density of states, per eV and atom and averaged over about 0.1 eV, is highest (0.54) at −1.45 eV. Within 1.5 eV of the Fermi level it is lowest (0.37) at +1.25 eV.", "The remaining notes are on the crystal's structure and ground state.", "Another structure of this formula, one from Alexandria in space group R-3m, lies 9 meV per atom below the crystal."]}, "run_times": {"this_property": ["Our DFT code, r²SCAN+rVV10 single point with density of states (4 atoms, 576 k-points, 3,136-point k-mesh for the density of states): 17 s on 16 vCPUs (Intel Xeon)."]}}